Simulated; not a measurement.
{"formula": "Na2WO4", "space_group": "Fd-3m", "property": "the electronic and static permittivities, Born charges and optical vibrations at Γ", "method": {"name": "the dielectric response, starting from the crystal as relaxed in PBE0", "program": "our DFT code", "run_in": "PBE0", "as_run": ["Our DFT code calculated the response to a field and the vibrations at Γ by perturbation theory in PBE0, for the relaxed crystal. The force constants come from a coarser k-mesh than usual, and are corrected by the change that r²SCAN shows between the two."], "by_quantity": ["birefringence: PBE0, of the electrons alone, at long wavelengths; in size", "refractive index: PBE0, of the electrons alone, at long wavelengths"], "in_general": "Perturbation theory gives the electronic permittivity and, except in most magnets, the Born charges. Where it can't take the ground state's functional, another stands in. Harmonic vibrations give the ions' part. Against measurements, r²SCAN's electronic permittivity was typically 5% off (HSE06's 2%), at worst 31% high or 66% low, and the top frequency 3%. Across 120 crystals, r²SCAN's static permittivity was typically 4% off below 20, and 21% above. Our DFT code gives the electrons' response and force constants. A repeat uses VASP. Our own scripts take slopes where runs give only forces or Berry phases, impose symmetry and sum rules, find the modes, and apply Gonze and Lee's formulas."}, "notes": ["Our DFT code calculated the response to a field and the vibrations at Γ by perturbation theory in PBE0, for the relaxed crystal. The force constants come from a coarser k-mesh than usual, and are corrected by the change that r²SCAN shows between the two."], "structure": {"origin_choice": 2, "cell": {"a": 9.143}, "sites": [["Na", "16c", 0, 0, 0], ["W", "8b", 0.375, 0.375, 0.375], ["O", "32e", 0.2628, 0.2628, 0.2628]], "relaxed_in": "PBE0", "starting_structure": "a measured one from the Crystallography Open Database"}, "values": {"electronic_permittivity": 2.63, "static_permittivity": 6.1, "refractive_index": 1.623, "birefringence": 0, "lowest_optical_vibration_at_Γ_in_cm⁻¹": 91, "highest_vibration_at_Γ_without_the_longitudinal_shift_in_cm⁻¹": 964, "highest_vibration_at_Γ_with_the_longitudinal_shift_in_cm⁻¹": 964}, "notes_on_the_results": {"notes": ["Electronic permittivity ε∞, with the ions held: 2.63. Well below the gap and above the vibrations, the mean gives a refractive index of 1.623.", "Born charges in e, as means over directions: Na +1.24 (principal values +0.80, +1.46 and +1.46), W +3.48, O −1.49 (principal values −2.64, −0.92 and −0.92).", "Static permittivity, with the ions free and the cell held: 6.09. Of the 3.45 that the ions add to the mean, 1.22 comes from the vibration at 160 cm⁻¹ (kinetic energy 83% Na and 14% W), 1.07 from that at 215 cm⁻¹ (96% Na) and 0.69 from that at 298 cm⁻¹ (86% O). The polar vibrations' mean frequency, weighted by what each adds and taken over inverse squares, is 209 cm⁻¹.", "Optical vibrations at Γ, without the longitudinal shift, in cm⁻¹: 91 (×3), 125 (×3), 160* (×3), 167 (×3), 193 (×2), 215* (×3), 229 (×3), 277, 298* (×3), 317 (×2), 385 (×3), 389 (×2), 825 (×3), 843* (×3), 958, 964. Those marked * are infrared-active. The lowest one's kinetic energy is 81% W and 19% O, and the highest one's 100% O. With the field that a long polar wave brings, the polar vibrations reach 920 cm⁻¹ at most, so the highest frequency is still the 964 of one that isn't polar."]}, "run_times": {"this_calculation": ["Our DFT code, PBE0 DFPT Γ-point phonons with their ground state (14 atoms, 3×3×3 k-mesh): 90 s on 16 vCPUs (AMD EPYC).", "Our DFT code, r²SCAN DFPT Γ-point phonons with their ground state (14 atoms, 3×3×3 k-mesh): 49 s on 4 vCPUs (AMD EPYC).", "Our DFT code, r²SCAN DFPT Γ-point phonons with their ground state (14 atoms, 4×4×4 k-mesh): 26 s on 16 vCPUs (AMD EPYC).", "Our DFT code, PBE0 single point (14 atoms, 16 k-points): 6 s on 16 vCPUs (AMD EPYC).", "Our DFT code, PBE0 DFPT permittivity and Born charges with their ground state (14 atoms, 16 k-points): 23 s on 16 vCPUs (AMD EPYC).", "Together these used 42 vCPU-minutes."]}}